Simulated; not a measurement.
{"material": "amorphous Ta₆₁Al₁₉Nb₁₂Si₈ oxide", "family": "optical oxide films and glasses", "design": {"base": "Ta", "second": "Si", "second_percent": 8, "third": "Nb", "third_percent": 12, "fourth": "Al", "fourth_percent": 19}, "nominal_atomic_percent": {"Al": 5.81, "Nb": 3.67, "O": 69.42, "Si": 2.45, "Ta": 18.65}, "method": "One cell of this glass, which learned potentials quenched from the melt and DFT then relaxed. One cell's values scatter about the glass's. Springs kept the hot anions from pairing. So fast a quench leaves more disorder than a real glass has, and the composition may really crystallise or unmix. VASP then calculated the cells in r²SCAN+rVV10 at one k-point, without spin. A cell counts as relaxed if no force is over 0.15 eV/Å. A learned potential proposes how the ions follow a strain or a field, and directions in which it slides are pinned. That can leave one cell's modulus a fifth too high. The moduli are Voigt's averages, an upper bound. Neighbours are counted within 1.32 times the cation's usual distance to its three nearest anions, and their means are over the cations. The mean bond length averages each kind of bond's median. The formation energy is from the elements' crystals and molecules, whose runs had their own cutoff and k-meshes, with no correction. The electrons' responses are plain r²SCAN's. The spectrum is of independent electrons on a finer mesh, with the empty bands raised by HSE06's shift. Tauc's line is fitted where α is 30,000 to 200,000 per cm, and no gap is given where it ends well below the cells' lowest transitions. The index is at 633 nm, from ε∞ in a finite field, with that spectrum's dispersion.", "check_against_measurements": {"summary": "Against measurements on dense films and bulk glasses of oxides and oxynitrides, this method's mean error, and its root-mean-square error in a change, were: density 1% low and 5% (45 cases); Young's modulus 18% low and 21% (29 cases); index 1% high and 3% (34 cases); dielectric constant κ 3% low and 37% (76 cases); Tauc gap 13% low and 23% (31 cases, and 1 with no value). Over amorphous materials of all sorts, they were 1% high and 2% for 50 bond lengths, and 1% high and 13% for 53 coordination numbers. No formation energy or thermal conductivity was compared.", "properties": {"density": {"bar": "met", "least_change_taken_as_resolved": "12%"}, "Young's modulus": {"bar": "missed, with an error in a change of 21% (23% among films), against a bar of 11% and 64% for predicting no change", "least_change_taken_as_resolved": "26%"}, "refractive index": {"bar": "missed, with an error in a change of 4.1% among films, against a bar of 3.5% and 19% for predicting no change", "least_change_taken_as_resolved": "7%"}, "dielectric constant κ": {"bar": "missed, with an error in a change of 37% (45% among films), against a bar of 15% and 90% for predicting no change", "least_change_taken_as_resolved": "57%"}, "Tauc gap": {"bar": "missed, with an error in a change of 23%, against a bar of 9% and 39% for predicting no change", "least_change_taken_as_resolved": "26%"}, "mean bond length": {"bar": "missed, with an error in a change of 2.7% among films, against a bar of 2% and 22% for predicting no change", "least_change_taken_as_resolved": "4%"}, "mean coordination number": {"bar": "missed, with an error in a change of 13% (15% among films), against a bar of 10% and 69% for predicting no change", "least_change_taken_as_resolved": "17%"}}}, "atoms_in_the_cell": {"Al": 6, "Nb": 3, "O": 70, "Si": 3, "Ta": 19}, "density_g_per_cm3": 5.966, "youngs_modulus_gpa": 78.244, "mean_coordination": 4.935, "mean_bond_length_angstrom": 1.88, "formation_energy_ev_per_atom": -3.021, "static_dielectric_constant": 13.074, "refractive_index": 1.955, "tauc_gap_ev": 4.704, "bulk_modulus_gpa": 47.536, "shear_modulus_gpa": 31.919, "electronic_dielectric_constant": 3.682, "hse06_gap_between_levels_at_gamma_ev": 4.566, "failures": [], "structure_from_the_learned_potential": {"cubic_cell_side_angstrom": 11.241, "positions_angstrom": {"Al": [[4.281, 6.1, 1.965], [1.968, 5.405, 4.841], [4.62, 7.002, 4.945], [0.545, 1.68, 8.901], [7.597, 9.414, 8.923], [2.143, 8.351, 6.073]], "Nb": [[7.926, 1.115, 1.224], [6.315, 9.758, 5.963], [1.405, 0.025, 4.35]], "O": [[7.665, 4.179, 2.455], [2.61, 4.768, 3.316], [4.323, 9.756, 1.044], [2.242, 1.56, 4.948], [7.446, 5.492, 5.16], [9.405, 7.338, 5.837], [1.62, 1.804, 10.284], [9.252, 10.963, 1.517], [3.187, 1.309, 7.452], [7.304, 1.336, 2.93], [2.396, 8.187, 11.191], [9.91, 9.794, 7.366], [2.962, 5.673, 0.831], [0.813, 8.733, 9.142], [2.371, 10.122, 5.937], [0.294, 5.765, 4.984], [9.448, 7.933, 0.796], [1.684, 6.061, 9.068], [7.229, 4.942, 8.093], [4.923, 4.312, 1.901], [10.391, 8.596, 3.732], [7.088, 8.803, 7.364], [7.832, 7.006, 10.112], [2.843, 6.99, 5.163], [3.347, 7.594, 2.512], [0.537, 9.109, 1.647], [5.349, 6.211, 3.527], [10.71, 5.745, 7.488], [4.912, 3.44, 7.129], [0.389, 3.339, 8.433], [7.421, 2.455, 11.105], [0.453, 0.644, 2.779], [3.628, 10.075, 9.486], [5.544, 6.903, 0.937], [8.132, 9.771, 5.065], [10.463, 6.668, 10.005], [4.366, 7.002, 9.482], [4.436, 2.954, 4.543], [0.585, 4.523, 10.995], [9.201, 9.048, 9.682], [9.479, 5.558, 3.196], [6.205, 9.019, 10.005], [10.101, 1.006, 8.682], [11.077, 10.691, 5.164], [2.908, 8.464, 7.652], [1.983, 11.045, 0.859], [7.974, 7.425, 2.839], [1.145, 0.028, 8.282], [7.806, 2.433, 8.376], [8.646, 0.959, 6.441], [9.476, 2.347, 1.362], [2.415, 10.039, 3.349], [4.933, 10.482, 7.153], [6.932, 3.057, 5.526], [0.452, 8.024, 6.236], [6.21, 4.878, 10.408], [5.143, 6.069, 6.319], [6.699, 11.16, 0.364], [2.333, 3.055, 1.357], [7.69, 11.13, 8.731], [9.375, 4.296, 9.877], [4.047, 1.466, 2.042], [10.986, 10.943, 10.686], [0.166, 3.851, 2.594], [9.356, 2.451, 4.245], [6.276, 0.306, 5.203], [2.38, 4.211, 6.089], [4.388, 1.006, 10.64], [5.243, 8.63, 5.012], [0.369, 6.45, 1.94]], "Si": [[9.295, 7.6, 10.471], [10.822, 6.599, 6.146], [8.58, 1.043, 8.071]], "Ta": [[7.659, 3.733, 9.735], [2.603, 9.025, 1.669], [7.295, 5.784, 3.357], [9.991, 7.294, 2.491], [3.448, 2.733, 6.155], [10.931, 10.126, 8.934], [11.184, 5.007, 9.196], [2.543, 7.639, 9.393], [5.129, 10.441, 10.804], [3.173, 10.659, 7.704], [1.368, 4.899, 1.366], [7.684, 1.553, 4.92], [5.965, 6.727, 10.435], [3.817, 3.181, 2.748], [2.83, 1.403, 0.387], [11.131, 10.796, 1.307], [9.819, 9.203, 5.537], [9.601, 3.56, 2.786], [6.309, 4.657, 6.563]]}}, "structure_relaxed_by_dft": {"cubic_cell_side_angstrom": 11.226, "positions_angstrom": {"Al": [[4.278, 6.081, 1.965], [1.946, 5.399, 4.843], [4.603, 7.004, 4.921], [0.547, 1.677, 8.889], [7.589, 9.411, 8.873], [2.124, 8.347, 6.062]], "Nb": [[7.921, 1.092, 1.221], [6.282, 9.789, 5.912], [1.422, 0.048, 4.349]], "O": [[7.691, 4.158, 2.357], [2.594, 4.743, 3.326], [4.34, 9.717, 1.034], [2.268, 1.591, 4.923], [7.441, 5.461, 5.089], [9.356, 7.367, 5.828], [1.625, 1.787, 10.269], [9.229, 10.913, 1.564], [3.192, 1.307, 7.446], [7.275, 1.337, 2.914], [2.361, 8.186, 11.189], [9.858, 9.815, 7.352], [2.966, 5.641, 0.835], [0.805, 8.724, 9.117], [2.366, 10.122, 5.938], [0.271, 5.778, 4.982], [9.485, 7.993, 0.806], [1.683, 6.054, 9.044], [7.233, 5.0, 8.09], [4.933, 4.293, 1.942], [10.382, 8.6, 3.743], [7.11, 8.842, 7.291], [7.852, 6.903, 10.228], [2.826, 6.984, 5.158], [3.334, 7.57, 2.512], [0.547, 9.109, 1.69], [5.335, 6.211, 3.516], [10.651, 5.759, 7.486], [4.931, 3.455, 7.157], [0.412, 3.335, 8.41], [7.453, 2.436, 11.084], [0.47, 0.667, 2.784], [3.608, 9.992, 9.487], [5.562, 6.858, 0.952], [8.107, 9.877, 4.988], [10.48, 6.656, 10.03], [4.351, 6.994, 9.482], [4.465, 2.968, 4.57], [0.585, 4.498, 10.978], [9.169, 8.994, 9.638], [9.458, 5.544, 3.171], [6.22, 8.96, 9.956], [10.082, 1.021, 8.68], [11.073, 10.691, 5.164], [2.897, 8.459, 7.634], [1.978, 11.025, 0.857], [7.965, 7.424, 2.821], [1.139, 0.027, 8.272], [7.776, 2.454, 8.351], [8.617, 0.941, 6.455], [9.515, 2.277, 1.362], [2.441, 10.052, 3.356], [4.925, 10.453, 7.16], [6.953, 3.043, 5.533], [0.43, 8.036, 6.235], [6.137, 4.827, 10.384], [5.144, 6.058, 6.28], [6.707, 11.115, 0.354], [2.34, 3.037, 1.363], [7.671, 11.132, 8.757], [9.375, 4.287, 9.842], [4.057, 1.45, 2.041], [10.934, 10.919, 10.68], [0.171, 3.838, 2.605], [9.349, 2.434, 4.249], [6.187, 0.363, 5.199], [2.384, 4.23, 6.103], [4.395, 0.966, 10.603], [5.213, 8.639, 4.979], [0.375, 6.442, 1.929]], "Si": [[9.297, 7.581, 10.486], [10.773, 6.618, 6.143], [8.557, 1.059, 8.078]], "Ta": [[7.642, 3.745, 9.722], [2.61, 9.021, 1.678], [7.278, 5.761, 3.284], [9.982, 7.297, 2.495], [3.463, 2.753, 6.178], [10.891, 10.112, 8.926], [11.176, 5.004, 9.178], [2.537, 7.642, 9.389], [5.141, 10.397, 10.767], [3.155, 10.629, 7.703], [1.359, 4.877, 1.372], [7.678, 1.526, 4.912], [5.961, 6.691, 10.423], [3.81, 3.16, 2.779], [2.843, 1.394, 0.384], [11.111, 10.789, 1.327], [9.775, 9.238, 5.517], [9.585, 3.526, 2.772], [6.327, 4.66, 6.549]]}}, "run_times": ["melt and quench on the learned potential PET-MAD-S 1.6 (with VASP's single points, to correct its pressure), 6 runs (98 to 101 atoms): 5,911 to 6,876 s each on 4 vCPUs (Intel Xeon).", "r²SCAN+rVV10 relaxation in VASP, 6 runs (98 to 101 atoms): 405 to 1,958 s each on 16 vCPUs (AMD EPYC, Intel Xeon).", "r²SCAN response to a field in VASP, 4 runs (98 to 101 atoms): 1,965 to 2,345 s each on 16 vCPUs (AMD EPYC, Intel Xeon).", "r²SCAN+rVV10 force constants in VASP, 4 runs (98 to 101 atoms): 580 to 1,110 s each on 16 vCPUs (AMD EPYC, Intel Xeon).", "r²SCAN+rVV10 elastic constants in VASP, 6 runs (98 to 101 atoms): 863 to 1,711 s each on 16 vCPUs (AMD EPYC, Intel Xeon).", "HSE06 levels in VASP, 4 runs (98 to 101 atoms): 237 to 411 s each on 16 vCPUs (AMD EPYC).", "r²SCAN optical spectrum in VASP, 4 runs (98 to 101 atoms): 553 to 1,627 s each on 16 vCPUs (AMD EPYC, Intel Xeon)."]}